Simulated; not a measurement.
{"formula": "BiSb7Te12", "space_group": "C2/m", "property": "Mössbauer parameters", "of": {"nucleus": "121Sb"}, "method": {"name": "r²SCAN+rVV10", "program": "dft", "known_error": "These runs use's own PAW data, which differ from the ground state's."}, "notes": ["The parameters are for atoms at rest. Velocities are for the γ ray of 37.13 keV. The coupling is eQVzz, for the ground level's tabulated quadrupole moment Q of −543 mb (Stone, IAEA, INDC(NDS)-0833, 2021). A site's number counts its element's sites in the structure's order.", "Spin–orbit coupling is left out, which can move the gradients at and beside Bi, Sb and Te. In our tests it moved some heavy elements' by next to nothing, and Bi's in Bi₂Se₃ by over half.", "Where the asymmetry is near 1, the signs and Vzz's axis say little.", "The remaining notes are on the crystal's structure and ground state.", "The ground state's band edges weren't searched for again with spin–orbit coupling, so its gap with that may be too wide. The ground state's two gaps alone don't show whether spin–orbit coupling has inverted the bands.", "Without spin–orbit coupling, the gap in r²SCAN+rVV10 of a compound of Pb, Bi or Po can be far wider than the real one, as it is in PbTe and Bi₂Te₃.", "With spin–orbit coupling a gap in r²SCAN+rVV10 is usually too narrow, unless the bands are inverted, so it needn't be nearer the real one than the gap without."], "caution": "Some of these results are doubtful; see the notes after them.", "structure": {"cell": {"a": 14.898, "b": 17.192, "c": 11.474, "beta": 115.62}, "sites": [["Bi", "4i", 0.1035, 0, 0.8066], ["Sb", "4i", 0.3949, 0, 0.1879], ["Sb", "8j", 0.1004, 0.2498, 0.8055], ["Sb", "8j", 0.146, 0.375, 0.1919], ["Sb", "8j", 0.1477, 0.1257, 0.1908], ["Te", "2a", 0, 0, 0], ["Te", "2b", 0, 0.5, 0], ["Te", "4g", 0, 0.2499, 0], ["Te", "4i", 0.2198, 0, 0.6411], ["Te", "4i", 0.2852, 0, 0.3531], ["Te", "8j", 0.0341, 0.3754, 0.3547], ["Te", "8j", 0.0393, 0.1284, 0.3591], ["Te", "8j", 0.215, 0.2503, 0.6455], ["Te", "8j", 0.2491, 0.3741, -0.0004]], "relaxed_in": "r²SCAN+rVV10", "starting_structure": "an ordered model of a disordered alloy, made by putting other elements into a structure from the Materials Project or the Crystallography Open Database and relaxing it with the learned potential PET-OMat"}, "values": {"sites": {"Sb1": {"isomer_shift_mm_per_s": -6.17, "quadrupole_coupling_mm_per_s": -0.6, "Vzz_1e21_V_per_m2": 1.37, "asymmetry": 0.8, "Vzz_axis": "at 76° to its shortest bond (to Te)"}, "Sb2": {"isomer_shift_mm_per_s": -6.07, "quadrupole_coupling_mm_per_s": -0.26, "Vzz_1e21_V_per_m2": 0.6, "asymmetry": 0.64, "Vzz_axis": "at 60° to its shortest bond (to Te)"}, "Sb3": {"isomer_shift_mm_per_s": -6.12, "quadrupole_coupling_mm_per_s": -0.38, "Vzz_1e21_V_per_m2": 0.88, "asymmetry": 0.91, "Vzz_axis": "at 62° to its shortest bond (to Te)"}, "Sb4": {"isomer_shift_mm_per_s": -6.12, "quadrupole_coupling_mm_per_s": -0.39, "Vzz_1e21_V_per_m2": 0.89, "asymmetry": 0.71, "Vzz_axis": "at 75° to its shortest bond (to Te)"}}, "mean_isomer_shift_mm_per_s": -6.11}, "ground_state": {"method": "r²SCAN+rVV10", "program": "dft", "energy_above_hull_meV_per_atom": 0, "magnetic_order": "none"}, "notes_on_the_results": {"notes": ["At Sb2, a coarser mesh of k-points changes the quadrupole coupling by 0.03 mm/s.", "At Sb3, a coarser mesh of k-points changes the quadrupole coupling by 0.02 mm/s.", "At Sb4, a coarser mesh of k-points changes the quadrupole coupling by 0.02 mm/s.", "By Löwdin's projections in the DFT code, Sb1's valence shell holds 1.93 s and 2.75 p electrons, of which the p orbital along the axis of Vzz holds 0.91 electrons, and the two across it 0.92 each on average; Sb3's valence shell holds 1.93 s and 2.76 p electrons, of which the p orbital along the axis of Vzz holds 0.91 electrons, and the two across it 0.92 each on average; Sb4's valence shell holds 1.93 s and 2.76 p electrons, of which the p orbital along the axis of Vzz holds 0.91 electrons, and the two across it 0.92 each on average. These counts move charge from anions to cations, so they compare only between sites with like neighbours, and to about 0.03 electron. In our tests an imbalance of under 0.2 electron followed the gradient poorly. In a few test crystals an s electron was worth about −19 mm/s of shift, and a p electron +1.", "The isomer shift is against InSb, from the density at the nucleus by a straight line that is fitted to the measured shifts of 16 sites. How well it ranks similar crystals hasn't been tested."]}, "run_times": {"this_property": ["r²SCAN+rVV10 single point with electric field gradients (40 atoms, 84 k-points): 68 s on 16 vCPUs (Intel Xeon).", "r²SCAN+rVV10 single point with electric field gradients on a coarser k-mesh as a check (40 atoms, 40 k-points): 48 s on 16 vCPUs (Intel Xeon).", "r²SCAN+rVV10 single point (40 atoms, 36 k-points): 99 s on 16 vCPUs (AMD EPYC).", "Together these used 57 vCPU-minutes."]}}